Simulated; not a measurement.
{"formula": "Ca3NiMnO6", "space_group": "R-3c", "property": "orbital make-up of the electronic states", "method": {"name": "r²SCAN+U (U = 2.4 eV on Ni and 1.7 eV on Mn), with Löwdin's projections of the states", "program": "our DFT code", "known_error": "In our tests on eleven compounds of Cr to Ni, VASP's U, which acts on other orbitals than our DFT code's, gave the d states 1 to 9 points more of the valence edge, in one made the lowest empty state another band's, and moved the d states' centre up by up to 0.4 eV and the anion's p down by up to 0.6 in the five where those were compared, while another choice of orbitals often changes a share by 10 to 60% of itself."}, "notes": ["Our DFT code projects the states on free atoms' orbitals, made orthogonal by Löwdin's method, and our own script averages over energy, so counts and shares are approximate.", "A shell's centre is the mean energy of the middle 80% of its filled states, over all its element's atoms, and its marks are the means around their 10% and 90% points. Its count includes its share of the bonds, so a formally empty shell has one too.", "What a shell has below the lowest energy that is counted, as in the 2s bands of N, O and F, is left out, so its count can be short.", "Energies are from the valence-band top, and states are counted down to −12 eV. A shell may have gaps between its marks, so its centre is a mean and needn't be a level. Weight in a distant band can pull a mark far out, and the centre too.", "The U lowers the filled states of the shell that it acts on and raises the empty ones, so these figures depend on its size.", "The shares of the highest filled and the lowest empty state are means over any states that are degenerate with them. Those within 0.3 eV can differ, since a flatter band nearby can outweigh that state.", "The rest of the states lies in shells that aren't named, such as most elements' outer s, or in no orbital, as between the atoms. Most metals' empty p shells aren't projected on, so their neighbours' counts and shares take in part of that weight.", "The empty d shell of Ca is projected on for the shares, and not for the counts.", "The d shell of Ca is wide enough to take in part of the neighbours' states, so its weight in the filled states can be too high.", "The remaining notes are on the crystal's structure and ground state.", "In our tests on oxides, the gap in r²SCAN with a U missed measured ones by 0.5 eV on average, and was about as often too wide as too narrow.", "r²SCAN+U can choose the wrong magnetic order, or give one to a crystal that really has none."], "caution": "The crystal's structure or ground state is in some doubt; see the notes after the results.", "structure": {"cell": {"a": 9.104, "c": 10.543}, "sites": [["Ca", "18e", 0.3619, 0, 0.25], ["Ni", "6a", 0, 0, 0.25], ["Mn", "6b", 0, 0, 0], ["O", "36f", 0.0302, 0.1799, 0.3916]], "relaxed_in": "r²SCAN+U (U = 2.4 eV on Ni and 1.7 eV on Mn)", "starting_structure": "a calculated one from the Materials Project"}, "values": {"filled_shells": {"Ni 3d": {"electrons_per_atom": 8.2, "centre_eV": -2.82, "lower_mark_eV": -4.9, "upper_mark_eV": -0.6}, "Mn 3d": {"electrons_per_atom": 4.8, "centre_eV": -3.7, "lower_mark_eV": -5.4, "upper_mark_eV": -1.0}, "O 2p": {"electrons_per_atom": 5.2, "centre_eV": -2.19, "lower_mark_eV": -4.4, "upper_mark_eV": -0.4}}, "shares_within_0.3_eV_of_the_valence_band_top_percent": {"O 2p": 77, "Ni 3d": 17, "Ca 3d": 3, "Mn 3d": 2, "the rest": 2}, "shares_within_0.3_eV_of_the_conduction_band_bottom_percent": {"Mn 3d": 48, "O 2p": 37, "Ca 3d": 5, "Ni 3d": 3, "the rest": 7}, "shares_of_the_highest_filled_state_percent": {"O 2p": 68, "Ni 3d": 23, "Mn 3d": 7, "Ca 3d": 1, "the rest": 1}, "shares_of_the_lowest_empty_state_percent": {"Mn 3d": 52, "O 2p": 35, "Ca 3d": 7, "Ni 3d": 1, "the rest": 6}, "other_spins_edge_below_the_valence_band_top_eV": 0.03, "other_spins_edge_above_the_conduction_band_bottom_eV": 0.31, "top_and_bottom_have_opposite_spins": false}, "ground_state": {"method": "r²SCAN+U", "program": "our DFT code", "energy_above_hull_meV_per_atom": 2, "magnetic_order": "ferrimagnetic", "kind_of_order_is_decided_in_this_method": false}, "notes_on_the_results": {"notes": ["The remaining notes are on the crystal's structure and ground state.", "The magnetic order is undecided, since the lowest states are too close to rank with confidence.", "The gap depends on the order: in r²SCAN+U and on the same k-points, another state, with opposed spins and no net moment, has a gap that is 0.09 eV wider."]}, "run_times": {"this_property": ["Our DFT code, r²SCAN+U single point with density of states, 2 runs (22 atoms, 4×4×4 k-mesh, 9×9×9 k-mesh for the density of states, spin-polarised): 31 to 59 s each on 16 vCPUs.", "Of these, the runs added for the analysis of the shells used 16 vCPU-minutes.", "Of these, the runs added for the analysis of the band edges used 8.3 vCPU-minutes."]}}